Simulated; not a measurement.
{"formula": "ZnBeS2", "space_group": "Pmc2_1", "property": "Raman spectrum", "method": {"name": "harmonic modes at Γ, from force constants, Born charges and Raman tensors by perturbation theory in r²SCAN, with Placzek's formula for a powder's areas at 532 nm and 300 K, off resonance", "program": "The DFT code, with our own scripts for the modes, their symmetries and their areas", "known_error": "In our tests on 40 insulators, half of 110 measured Raman lines were met within 1.4%, and nine in ten within 7%; the line of largest area was the one that is measured strongest in 8 of 10 crystals (whose spectra we took from memory), and no efficiency was set against a measured one."}, "notes": ["Strongest means of largest area. Widths aren't calculated, and a narrow line may stand taller.", "Only a few kinds of bond are examined in naming a mode's motion, so it may also stretch others.", "Stability away from Γ wasn't calculated.", "The remaining notes are on the crystal's structure and ground state.", "The gap in r²SCAN is typically 20 to 30% too narrow, by our tests."], "caution": "Some of these results are doubtful; see the notes after them.", "values": {"lines_allowed_by_symmetry": 21, "strongest_line_cm-1": 322, "strongest_line_percent_of_area": 30, "strongest_line_efficiency_1e-9_per_cm_per_sr": 78, "total_efficiency_1e-9_per_cm_per_sr": 260, "lines": [{"frequency_cm-1": 83, "symmetry": "A2", "area_percent_of_strongest": 28, "kinetic_energy_and_motion": "Zn 78%, S 22%"}, {"frequency_cm-1": 98, "symmetry": "A1", "area_percent_of_strongest": 4, "kinetic_energy_and_motion": "Zn 67%, S 30%"}, {"frequency_cm-1": 131, "symmetry": "B2", "area_percent_of_strongest": 4, "kinetic_energy_and_motion": "Zn 75%, S 22%"}, {"frequency_cm-1": 145, "symmetry": "A2", "area_percent_of_strongest": 49, "kinetic_energy_and_motion": "S 82%, Be 18%"}, {"frequency_cm-1": 151, "symmetry": "B1", "area_percent_of_strongest": 15, "kinetic_energy_and_motion": "S 51%, Zn 35%"}, {"frequency_cm-1": 191, "symmetry": "A1", "area_percent_of_strongest": 30, "kinetic_energy_and_motion": "S 50%, Zn 37%"}, {"frequency_cm-1": 235, "symmetry": "B2", "area_percent_of_strongest": 3, "kinetic_energy_and_motion": "S 51%, Zn 44%"}, {"frequency_cm-1": 275, "symmetry": "A1", "area_percent_of_strongest": 2, "kinetic_energy_and_motion": "S 58%, Zn 38%"}, {"frequency_cm-1": 303, "symmetry": "B2", "area_percent_of_strongest": 3, "kinetic_energy_and_motion": "S 72%, Zn 26%"}, {"frequency_cm-1": 303, "symmetry": "A2", "area_percent_of_strongest": 1, "kinetic_energy_and_motion": "S 78%, Zn 22%"}, {"frequency_cm-1": 311, "symmetry": "B1", "area_percent_of_strongest": 7, "kinetic_energy_and_motion": "S 82%, Zn 18%"}, {"frequency_cm-1": 322, "symmetry": "A1", "area_percent_of_strongest": 100, "kinetic_energy_and_motion": "S 94%"}, {"frequency_cm-1": 334, "symmetry": "B2", "area_percent_of_strongest": 2, "kinetic_energy_and_motion": "S 93%"}, {"frequency_cm-1": 350, "symmetry": "A1", "area_percent_of_strongest": 66, "kinetic_energy_and_motion": "S 92%"}, {"frequency_cm-1": 362, "symmetry": "B2", "area_percent_of_strongest": 2, "kinetic_energy_and_motion": "S 97%"}, {"frequency_cm-1": 463, "symmetry": "B1", "area_percent_of_strongest": "<1", "kinetic_energy_and_motion": "Be 79%, S 21%; stretches Be–S"}, {"frequency_cm-1": 467, "symmetry": "A2", "area_percent_of_strongest": 4, "kinetic_energy_and_motion": "Be 82%, S 18%; stretches Be–S"}, {"frequency_cm-1": 513, "symmetry": "A1", "area_percent_of_strongest": 2, "kinetic_energy_and_motion": "Be 81%, S 19%; stretches Be–S"}, {"frequency_cm-1": 535, "symmetry": "A1", "area_percent_of_strongest": 7, "kinetic_energy_and_motion": "Be 89%; stretches Be–S"}, {"frequency_cm-1": 536, "symmetry": "B2", "area_percent_of_strongest": 3, "kinetic_energy_and_motion": "Be 92%; stretches Be–S"}, {"frequency_cm-1": 575, "symmetry": "B2", "area_percent_of_strongest": 2, "kinetic_energy_and_motion": "Be 89%; stretches Be–S"}], "optical_modes_by_where_symmetry_allows_them": {"Raman": "4A2", "Raman and infrared": "7A1 + 3B1 + 7B2"}, "mean_electronic_permittivity": 5.2}, "structure": {"cell": {"a": 3.6, "b": 6.298, "c": 5.957}, "sites": [["Zn", "2a", 0, 0.1714, 0], ["Be", "2b", 0.5, 0.34, 0.4966], ["S", "2a", 0, 0.1832, 0.3898], ["S", "2b", 0.5, 0.3544, 0.8529]], "relaxed_in": "r²SCAN", "starting_structure": "a calculated one from the Alexandria database"}, "ground_state": {"method": "r²SCAN", "program": "dft", "energy_above_hull_meV_per_atom": 26, "magnetic_order": "none"}, "notes_on_the_results": {"notes": ["The line at 350 cm⁻¹ is 66% as strong as the strongest, so the calculation's error could make them change places.", "In the vibration at 322 cm⁻¹, with the largest move of an atom taken as 0.1 Å, the first-order changes of length include +0.03 to +0.05 Å for Be–S (2.11 to 2.15 Å long, and changing most at 2.12) and −0.11 to +0.03 Å for Zn–S (2.31 to 2.33 Å long).", "For the three strongest lines, the sites with at least 15% of the kinetic energy are: S1 (57%) and S2 (37%) in the A1 line at 322 cm⁻¹; S1 (55%) and S2 (37%) in the A1 line at 350 cm⁻¹; S1 (82%) and Be (18%) in the A2 line at 145 cm⁻¹. An element's sites are numbered in the structure's order.", "Polar modes are given at their transverse frequencies, with only the Raman area that is scattered within about 15 cm⁻¹ of those. Their longitudinal and oblique waves scatter at other frequencies, up to 623 cm⁻¹, and are left out of the lines, the total and the shares."]}, "run_times": {"this_property": ["r²SCAN DFPT Γ-point phonons, permittivity and Born charges with their ground state (8 atoms, 72 k-points, further k-points of its own for the field's response): 22 s on 16 vCPUs (Intel Xeon).", "r²SCAN DFPT Raman tensors and χ⁽²⁾ with their ground state (8 atoms, 45 k-points, 140-point k-mesh for the density and further k-points of its own for the field's response): 48 s on 16 vCPUs (Intel Xeon).", "Together these used 19 vCPU-minutes."]}}